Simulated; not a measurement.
{"material": "amorphous Ta₅₅Hf₂₇Al₁₈ oxide", "nominal_atomic_percent": {"Al": 5.65, "Hf": 8.48, "O": 68.6, "Ta": 17.27}, "how_its_cells_were_made": "The learned potential PET-MAD-S 1.6 cooled 6 melts of about 99 atoms (starting temperature 4000 to 4500 K) at 89 to 99 K/ps, with its pressure corrected to DFT's, to 45% of their starting temperature, and then to 300 K in a few ps. VASP, in r²SCAN+rVV10 without spin, then relaxed each glass's atoms and volume at 0 K. Springs kept the hot anions from pairing. So fast a quench leaves more disorder than a real glass has, and the composition may really crystallise or unmix.", "cell": "Number 3 of 6. One cell's values scatter about the glass's.", "atoms_in_the_cell": {"Al": 6, "Hf": 8, "O": 70, "Ta": 18}, "structure": {"method": "A learned potential's quench, last relaxed in r²SCAN+rVV10 by our DFT code.", "cubic_cell_side_angstrom": 10.968, "positions_angstrom": {"Al": [[6.54, 4.51, 2.35], [5.9, 1.88, 6.8], [7.56, 1.83, 4.05], [7.58, 3.18, 9.02], [1.83, 10.23, 3.55], [3.5, 6.26, 4.12]], "Hf": [[9.14, 8.81, 6.47], [5.67, 5.3, 6.94], [9.29, 2.88, 0.92], [9.22, 1.3, 7.16], [1.45, 4.78, 5.89], [5.11, 10.91, 4.23], [10.22, 7.68, 9.48], [1.45, 4.66, 2.57]], "O": [[7.83, 7.99, 5.22], [6.47, 1.07, 5.36], [10.61, 8.33, 5.16], [7.25, 1.86, 7.88], [8.32, 10.51, 6.84], [2.17, 9.52, 5.23], [6.59, 4.62, 8.76], [0.61, 3.35, 4.7], [5.48, 7.44, 6.46], [10.53, 3.82, 10.57], [8.32, 4.53, 1.87], [6.65, 3.35, 3.8], [10.73, 10.93, 6.2], [2.99, 6.37, 2.46], [2.89, 4.56, 4.25], [6.21, 7.35, 9.77], [2.71, 3.15, 6.33], [3.48, 10.51, 2.89], [2.05, 2.85, 9.72], [9.02, 9.87, 2.91], [9.19, 6.63, 10.88], [6.75, 6.24, 3.09], [2.18, 0.92, 0.6], [9.1, 1.95, 5.15], [10.42, 5.72, 8.83], [5.84, 9.91, 8.7], [10.45, 5.29, 6.13], [0.59, 6.48, 1.74], [5.43, 9.83, 0.54], [8.88, 7.29, 7.79], [9.87, 0.55, 8.92], [4.17, 1.72, 4.27], [7.83, 2.72, 10.63], [2.71, 6.6, 5.86], [7.34, 8.24, 1.14], [3.83, 6.59, 10.88], [4.48, 1.39, 7.73], [0.04, 8.76, 7.82], [1.51, 4.51, 7.97], [5.39, 3.46, 6.17], [2.95, 8.93, 7.71], [7.88, 10.69, 0.37], [9.21, 7.08, 2.8], [7.55, 5.49, 6.3], [9.01, 3.56, 8.0], [3.55, 10.65, 9.83], [4.36, 5.75, 8.36], [10.88, 9.24, 10.68], [2.53, 2.96, 2.28], [0.76, 0.65, 3.64], [0.86, 5.99, 4.15], [8.55, 9.07, 9.61], [2.7, 8.94, 0.79], [6.43, 5.51, 0.7], [2.12, 0.37, 7.61], [4.83, 4.11, 2.46], [10.24, 1.08, 0.67], [10.84, 3.39, 2.32], [0.23, 2.24, 7.31], [6.61, 0.59, 2.97], [4.64, 10.03, 6.05], [6.21, 9.13, 3.53], [2.0, 4.68, 0.52], [4.56, 1.47, 0.91], [8.84, 1.94, 2.76], [1.04, 8.86, 2.83], [4.43, 3.85, 10.57], [4.23, 7.93, 4.25], [5.07, 5.6, 4.84], [1.16, 6.76, 10.16]], "Ta": [[8.13, 6.45, 1.35], [4.17, 10.55, 8.15], [9.14, 5.34, 7.34], [6.7, 9.03, 10.21], [1.94, 2.37, 7.81], [3.1, 2.66, 0.56], [3.66, 10.7, 0.84], [3.76, 8.2, 6.14], [6.28, 7.4, 4.46], [4.62, 3.5, 4.23], [5.17, 5.49, 10.1], [1.11, 9.92, 6.79], [7.46, 10.0, 2.14], [0.92, 4.76, 9.81], [10.91, 7.51, 3.46], [10.57, 2.1, 3.78], [2.28, 7.15, 0.82], [9.7, 10.68, 10.54]]}}, "density": {"method": "The volume that VASP's r²SCAN+rVV10 gave after the learned potential's quench.", "known_error": "It was 4% from the measured density (root mean square) in 45 oxide glasses and dense films.", "g_per_cm3": 7.51}, "thermal_conductivity": {"method": "Calculated by the harmonic theory of Allen and Feldman, in r²SCAN+rVV10 without spin, by our plane-wave PAW DFT code. That relaxed the cell's atoms again at its volume, to 0.003 eV/Å, and found its force constants by perturbation theory, at 500 eV and Γ. They were interpolated to 4×4×4 wavevectors, with the long-ranged forces of the Born charges. A mode's diffusivity sums its couplings to the others by the heat flux, and we gave that sum's delta function a Gaussian's standard deviation of 1.1 meV, which is four spacings of the lower half of the modes. The modes have Bose–Einstein statistics, and the structure is frozen at every temperature. Anharmonicity, the long free paths of sound waves, any electrons' heat and a film's interfaces are left out.", "known_error": "It usually reads low, and it failed its check on films. For about 55 bulk oxide glasses at room temperature, it gave a median 0.8 of the measured value, and 0.65 to 1.1 for eight in ten. About a quarter of those were measured as diffusivities, which we multiplied by our own heat capacities. For 19 oxide and nitride films the median was 0.8 too, but that range was 0.5 to 1.6, and it predicted the changes between one laboratory's films no better than assuming none. In–Zn and In–Ga–Zn oxides read 0.45 to 0.75, and no oxide of Hf or Zr could be checked. Other temperatures are nearly unchecked, and the cold values can be much lower still, as Si₃N₄'s was at 100 K.", "at_300_k_w_per_m_k": 0.725, "along_x_y_and_z_at_300_k_w_per_m_k": [0.687, 0.757, 0.731], "by_temperature_w_per_m_k": {"100 K": 0.363, "150 K": 0.495, "200 K": 0.594, "250 K": 0.669, "300 K": 0.725, "400 K": 0.8, "500 K": 0.844, "600 K": 0.872}}, "dielectric_response": {"method": "Perturbation theory in r²SCAN+rVV10 by our DFT code, on a shifted 2×2×2 mesh, with the ions' part from the harmonic modes at Γ. One soft mode can dominate that part in a cell.", "known_error": "These weren't themselves checked against measurements. In 356 oxide cells both constants were a median 2% above those of a method in VASP, whose static constant erred by about 25% against measured oxides. That one was 1.6 to 1.8 times too high for five of nine films with much La or Zr, and only 0.4 to 0.6 of the four highest measured constants, those of Nb₂O₅, SrTa₂O₆, LaLuO₃ and a bismuth borate.", "electronic_dielectric_constant": 4.04, "static_dielectric_constant": 15.3, "mean_born_charges_e": {"Al": 3.06, "Hf": 5.29, "O": -2.34, "Ta": 5.71}}, "run_times": ["r²SCAN+rVV10 relaxation, perturbation theory with a field and Allen–Feldman sums in our DFT code (102 atoms): 697 s on 16 vCPUs (AMD EPYC)."]}